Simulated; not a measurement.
{"formula": "Sr2CrReO6", "space_group": "Fm-3m", "property": "magnetic ordering temperature, exchange couplings and magnons", "method": {"name": "r²SCAN linear response, with a classical Monte Carlo", "program": "The DFT code and UppASD 6.0.2", "known_error": "For each of ten metals of 3d elements in our tests, it gave too high an ordering temperature, by a factor of up to two, and for SrFeO₃ by four."}, "notes": ["The spins are turned slightly, with all the electrons free to relax, and the energy is mapped on E = −Σ J e·e over pairs of unit vectors, so a positive J favours parallel spins.", "The response is on a k-mesh of 729 points, with 112 empty bands and a smearing of 0.1 eV.", "The response leaves out the U with which the crystal was relaxed.", "The Curie–Weiss temperature is much rougher than an ordering temperature, and can have the wrong sign where couplings compete.", "A coupling's neighbours are the number of such pairs that an atom of its first site has, on average.", "The values leave out spin–orbit coupling.", "The remaining notes are on the crystal's structure and ground state.", "The magnetic orders were compared without spin–orbit coupling, which is strong on Re, and can change which is lowest.", "r²SCAN+U can choose the wrong magnetic order, or give one to a crystal that really has none."], "caution": "Some of these results are doubtful; see the notes after them.", "values": {"curie_temperature_K": 691, "mean_field_temperature_K": 821, "curie_weiss_temperature_K": 821, "model_keeps_the_order": true, "magnon_bandwidth_meV": 231, "mean_spins_within_spheres_μB": {"Cr": 2.2}, "chief_couplings": [{"pair": "Cr–Cr", "distance_Å": 5.53, "neighbours": 12, "J_meV": 14.0}, {"pair": "Cr–Cr", "distance_Å": 7.82, "neighbours": 6, "J_meV": 7.3}, {"pair": "Cr–Cr", "distance_Å": 9.57, "neighbours": 24, "J_meV": 0.06}]}, "measured": ["Measured on Sr2CrReO6 (ordered double perovskite): Curie temperature 635 K.", "Measured on Sr2CrReO6 (double perovskite, I4/m): Curie temperature 635 K (76.7% B-site order)."], "structure": {"cell": {"a": 7.818}, "sites": [["Sr", "8c", 0.25, 0.25, 0.25], ["Cr", "4a", 0, 0, 0], ["Re", "4b", 0.5, 0.5, 0.5], ["O", "24e", 0.2508, 0, 0]], "relaxed_in": "r²SCAN+U (U = 1 eV on Cr)", "starting_structure": "a calculated one from the Materials Cloud three-dimensional crystals database, as copied in the data set Massive Atomic Diversity"}, "ground_state": {"method": "r²SCAN+U", "program": "dft", "energy_above_hull_meV_per_atom": 0, "magnetic_order": "ferrimagnetic"}, "notes_on_the_results": {"notes": ["An oxide or a halide without a gap is often a false metal, whose couplings can be far from the real crystal's.", "In this calculation it is a metal. The moment on Re (0.82 μB) counts as induced, and not as a spin.", "All of one atom's couplings add up to: Cr +212 meV. The model fades them out between 7 and 14 Å, and each sum is of the faded ones, though the chief couplings are given whole.", "In the model this order is stable against every small turn, so no spiral, canting or other order lies lower.", "The magnons are from linear spin-wave theory without anisotropy, and the stiffness D of ħω = Dq² is 2670 meV Å². That is an exchange stiffness A of 9.0 pJ/m. The stiffness is for the crystal's own net moment, which is 0.45 times the sum of the model's spins. With the two so far apart, neither stiffness is given as a value. The higher magnons would be broadened by the electrons' spin flips.", "The remaining notes are on the crystal's structure and ground state.", "The crystal comes out as a metal with its U, which suits insulators: a U favours moments, and an order of charges or orbitals that would open a gap can be missed."]}, "run_times": {"this_property": ["r²SCAN single point (10 atoms, 5×5×5 k-mesh, spin-polarised, light settings): 7 s on 4 vCPUs (AMD EPYC).", "r²SCAN single point with exchange couplings (10 atoms, 9×9×9 k-mesh, spin-polarised): 2.1 min on 16 vCPUs (AMD EPYC).", "UppASD, classical Heisenberg Monte Carlo temperature scan with the model's ground state and spin waves (1 spin and 43 couplings per cell, supercells of some thousands of spins): 18 s on 16 vCPUs (Intel Xeon).", "Together these used 39 vCPU-minutes."]}}